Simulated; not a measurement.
{"formula": "KGd(SeO4)2", "space_group": "P-3m1", "property": "magnetocrystalline anisotropy and orbital moments", "method": {"name": "r²SCAN with spin–orbit coupling, in the projected form, by second variation, and then self-consistently", "program": "dft", "known_error": "On insulators of Gd and Eu in our tests, the results that passed our checks missed the measured anisotropy by up to 0.4 meV for each such atom. r²SCAN has no unique form for spins that can tilt. On 60 random magnets with small cells, in the DFT code but with older PAW data and coarser k-meshes, the spin–orbit part in its multicollinear form, which we trust less, differed from the projected form's by a median of 21%, and had the other sign for 6."}, "notes": ["These values belong to the calculated collinear order, which may well not be the real one, and another order would have others.", "A half-filled f shell has next to no orbital moment, so its own anisotropy is small. In our tests on gadolinium and on compounds of it and of europium, the results that passed our checks missed the measured anisotropy by up to 0.4 meV for each such atom in insulators, in r²SCAN, and by up to 1.8 in metals, in PBEsol.", "The anisotropy is for 0 K, and includes the dipolar energy. We haven't tested the orbital moments against measurements.", "The remaining notes are on the crystal's structure and ground state.", "The gap in r²SCAN is typically 20 to 30% too narrow, by our tests.", "r²SCAN can choose the wrong magnetic order, or give one to a crystal that really has none."], "caution": "Some of these results are doubtful; see the notes after them.", "structure": {"cell": {"a": 5.682, "c": 7.596}, "sites": [["K", "1a", 0, 0, 0], ["Gd", "1b", 0, 0, 0.5], ["Se", "2d", "1/3", "2/3", 0.2304], ["O", "2d", "1/3", "2/3", 0.0185], ["O", "6i", 0.1771, 0.8229, 0.3093]], "relaxed_in": "r²SCAN", "starting_structure": "a calculated one, made by putting other elements into a structure from the Materials Project or the Crystallography Open Database and relaxing it with the learned potential PET-OMat"}, "values": {"anisotropy_constant_MJ_per_m3": -0.081, "anisotropy_energy_meV_per_magnetic_atom": -0.11, "easy_plane_at_right_angles_to": "c", "direction_is_clear_of_the_known_error": false, "spin_magnetisation_T": 0.38, "orbital_moments_μB": {"spins along c": {"Gd": 0.016}, "spins along a": {"Gd": 0.016}}}, "ground_state": {"method": "r²SCAN", "program": "dft", "energy_above_hull_meV_per_atom": 0, "magnetic_order": "ferromagnetic", "kind_of_order_is_decided_in_this_method": false}, "notes_on_the_results": {"notes": ["Spin–orbit coupling is added to the collinear state by second variation, and then self-consistently. In r²SCAN the spin moments within atomic spheres are Gd 6.85 μB. Without spin–orbit coupling, and on a rough k-mesh, the gap is about 4.6 eV. With the coupling, the narrowest in the self-consistent runs is 4.59 eV.", "The spins come out lying in the plane at right angles to c. Along c they cost 0.107 meV per magnetic atom more, so K = −0.081 MJ/m³. K is less than semilocal functionals can miss by for half-filled f shells, so which direction is easier isn't settled.", "In meV per magnetic atom, the energy along a less that along c is made of −0.069 from spin–orbit coupling in second variation, +0.000 from making it self-consistent and −0.038 from the dipolar fields between the atoms (without a sample's shape). Half the change in each element's spin–orbit energy is K +0.000, Gd −0.055, Se −0.006, O −0.006. That splits what two elements cause together equally between them, and would add up to the first part if second order were exact.", "Orbital moments are means over a site's atoms, projected on orthogonalised (Löwdin) atomic orbitals, in second variation, and positive where parallel to the atom's spin.", "The anisotropy field 2|K|/M would be 0.53 T, but no field, magnetic hardness or energy product is given as a value, since K's sign isn't settled.", "The dipolar part is summed over the spin density of the run without spin–orbit coupling. It leaves out each atom's field on itself, taking an atom to be all the points that lie nearest to it. With touching spheres as the atoms, it would be −0.041 meV per magnetic atom, in place of −0.038.", "In its projected form, r²SCAN sees the spin density only along the direction that is being tested, so a tilt of the spins away from that direction has no exchange field.", "The finest k-mesh has 384 points, with a smearing of 0.05 eV. The directions are compared by their free energies at that smearing. The PAW data and the cutoff, of 594 eV, are the defaults of the DFT code.", "The remaining notes are on the crystal's structure and ground state.", "The crystal's relaxation began in space group P321 with 12 atoms in the primitive cell, and ended within 0.03 Å of the higher symmetry of space group P-3m1.", "The magnetic order is undecided, since the lowest states are too close to rank with confidence.", "The gap depends on the order: in r²SCAN and on the same k-points, another state, with opposed spins and no net moment, has a gap that is 0.11 eV wider."]}, "run_times": {"this_property": ["r²SCAN single point (12 atoms, 48 k-points, spin-polarised): 8 s on 8 vCPUs (Intel Xeon).", "NumPy and SciPy, dipolar sum over the spin density: 5 s on 8 vCPUs (Intel Xeon).", "r²SCAN single point with force-theorem magnetic anisotropy, continued from the converged state (12 atoms, 48 k-points, 384-point k-mesh for the non-self-consistent bands, spin-polarised): 36 s on 8 vCPUs (Intel Xeon).", "r²SCAN+SOC single point, 2 runs (12 atoms, 384 k-points, non-collinear): 51 s to 1.9 min each on 8 vCPUs (Intel Xeon).", "Together these used 29 vCPU-minutes."]}}